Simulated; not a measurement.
{"formula": "FeSe2", "space_group": "Pnnm", "property": "relaxed structure and ground state", "method": {"name": "vdW-DF-cx", "program": "VASP 6.6.1", "in_general": "The crystal is relaxed with density functional theory in VASP, a plane-wave PAW code, using vdW-DF-cx, a nonlocal van der Waals functional, with spin. DFT starts from a learned potential's guess (PET-MAD or PET-OMat) where that lies near the starting structure, and from the starting structure too where the guess goes far. A few collinear magnetic orders are tried wherever a moment survives, and the relaxation keeps the starting symmetry unless such an order lowers it. All this is at 0 K, for perfectly ordered crystals, without zero-point energy, spin–orbit coupling or a Hubbard U. VASP gives the energies, forces and stresses, and our own optimiser moves the atoms and the cell, with the stress corrected for the finite cutoff."}, "structure": {"cell": {"a": 4.759, "b": 5.727, "c": 3.558}, "sites": [["Fe", "2a", 0, 0, 0], ["Se", "4g", 0.2184, 0.3664, 0]], "relaxed_in": "vdW-DF-cx", "starting_structure": "a measured one from the Crystallography Open Database", "before_relaxation": {"space_group": "Pnnm", "cell": {"a": 4.788, "b": 5.778, "c": 3.582}, "sites": [["Fe", "2a", 0, 0, 0], ["Se", "4g", 0.2148, 0.3692, 0]]}}, "values": {"volume_Å3_per_atom": 16.16, "density_g_per_cm3": 7.32, "formation_energy_eV_per_atom": -0.435, "band_gap_eV": 0.34, "least_direct_gap_eV": 0.88, "magnetic_order": "none"}, "measured": ["Measured at 198 K: a = 4.788 Å, b = 5.778 Å and c = 3.582 Å (Lavina et al., Crystals, 2018; COD 9017436). The relaxed volume is 2.1% smaller. In the measured cell, the relaxed fractional coordinates put every atom within 0.03 Å of its measured place."], "notes_on_the_results": {"notes": ["Relaxed FeSe₂: space group Pnnm, 6 atoms in the primitive cell, 16.16 Å³ per atom, 7.32 g/cm³", "Neighbours: Fe has 6 Se (2 at 2.34 and 4 at 2.35 Å) [FeSe₆ octahedron, angles 82 to 98°]. Se has 3 Fe (1 at 2.34 and 2 at 2.35 Å) and 1 Se at 2.58 Å. The shortest Fe–Fe distance is 3.56 Å.", "Formation energy: −0.435 eV per atom, from ferromagnetic bcc Fe (space group Im-3m) and trigonal Se (space group P3_121).", "Magnetism: no moments. No lower state came from starting with parallel or opposed spins.", "Band gap (vdW-DF-cx): 0.34 eV, indirect, from a point near k = (0.36, 0, 0) to the zone-boundary point k = (0, 0.5, 0.5). The least direct gap is 0.88 eV, at a point near k = (0.02, 0.41, 0.35). Here k is in the reciprocal axes of the conventional cell."]}, "run_times": {"this_calculation": ["VASP, vdW-DF-cx single point, 14 runs: from 18 s (6 atoms, 200 k-points) to 4.2 min (12 atoms, 112 k-points, spin-polarised, light settings) on 16 vCPUs, summing to 21 min.", "The learned potential PET-OMat, finite-difference Hessian to precondition DFT's relaxation (6 atoms): 8 s on 4 vCPUs (AMD EPYC).", "VASP, vdW-DF-cx relaxation (6 atoms, 96 k-points, 3 steps): 70 s on 16 vCPUs (Intel Xeon).", "VASP, vdW-DF-cx single point with band energies (6 atoms, 200 k-points, bands at 297 k-points): 49 s on 16 vCPUs (AMD EPYC).", "Together these used 6.1 vCPU-hours."]}}